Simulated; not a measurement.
{"formula": "KTl2InBr4", "space_group": "P2/m", "property": "relaxed structure and formation energy", "method": {"name": "r²SCAN+rVV10", "program": "our DFT code"}, "notes": ["A learned potential took the relaxation's first steps, and DFT finished it. No distortion of lower symmetry was looked for, except any that an order of spins or orbitals brings, so the crystal may be unstable against one.", "The values with spin–orbit coupling rest on a further run, with no atom moved. All the others leave it out. In our tests on six compounds, our DFT code and VASP differed by 0.01 eV per atom on average in the coupling's effect on the formation energy.", "The hull is built from a list of measured and predicted phases of these elements, in the same method. Most of those were relaxed by a learned potential and then loosely by DFT, which in a few left the potential's cell as it was.", "Without spin–orbit coupling, which lowers free atoms of Tl, Pb, Bi and Po, the cohesive energy is too high.", "A label such as Tl1 counts that element's sites, in the structure's order.", "The formation energy is relative to bcc K, hcp Tl, fcc In and solid Br₂.", "Our list of phases has no other structure of this formula, so none was compared.", "Without spin–orbit coupling, the gap in r²SCAN+rVV10 of a halide of Tl or Pb is typically about 10% too narrow.", "With spin–orbit coupling a gap in r²SCAN+rVV10 is usually too narrow, so it needn't be nearer the real one than the gap without."], "structure": {"cell": {"a": 8.051, "b": 4.635, "c": 8.071, "beta": 109.27}, "sites": [["K", "1a", 0, 0, 0], ["Tl", "1e", 0.5, 0.5, 0], ["Tl", "1g", 0.5, 0, 0.5], ["In", "1f", 0, 0.5, 0.5], ["Br", "2m", 0.2455, 0, 0.7512], ["Br", "2n", 0.2441, 0.5, 0.2459]], "relaxed_in": "r²SCAN+rVV10", "before_relaxation": {"source": "a calculated one from the Alexandria database", "space_group": "P2/m", "cell": {"a": 8.218, "b": 4.746, "c": 8.223, "beta": 109.41}, "sites": [["K", "1a", 0, 0, 0], ["Tl", "1e", 0.5, 0.5, 0], ["Tl", "1g", 0.5, 0, 0.5], ["In", "1f", 0, 0.5, 0.5], ["Br", "2m", 0.2459, 0, 0.75], ["Br", "2n", 0.2454, 0.5, 0.2476]]}}, "values": {"formation_energy_eV_per_atom": -1.121, "energy_above_hull_meV_per_atom": 36, "cohesive_energy_eV_per_atom": 2.9, "band_gap_eV": 1.92, "gap_is_direct": true, "least_direct_gap_eV": 1.92, "density_g_per_cm3": 5.15, "volume_Å3_per_atom": 35.54, "magnetic_order": "none", "formation_energy_with_spin_orbit_eV_per_atom": -1.076, "band_gap_with_spin_orbit_eV": 1.76, "least_direct_gap_with_spin_orbit_eV": 1.76, "dimensions_of_bonding": 3, "is_polar": false, "nearest_neighbours_Å": {"K–Br": 3.25, "In–Br": 3.28, "Tl–Br": 3.3}, "neighbours": {"K": "6 Br (2 at 3.25 and 4 at 3.26 Å) [KBr₆ octahedron]", "Tl1": "6 Br at 3.30 Å [TlBr₆ octahedron]", "Tl2": "6 Br at 3.32 Å [TlBr₆ octahedron]", "In": "6 Br at 3.28 Å [InBr₆ octahedron]", "Br1": "1 K at 3.25 Å, 2 In at 3.28 Å and 3 Tl (2 at 3.30 and 1 at 3.32 Å)", "Br2": "2 K at 3.26 Å, 1 In at 3.28 Å and 3 Tl (1 at 3.30 and 2 at 3.32 Å)"}, "lowest_mixture_of_other_formulas": [{"formula": "TlBr", "space_group": "Pm-3m", "share_of_atoms": 0.5, "formation_energy_eV_per_atom": -0.954, "structure_is_from": "the Materials Project"}, {"formula": "InBr", "space_group": "Cmcm", "share_of_atoms": 0.25, "formation_energy_eV_per_atom": -0.741, "structure_is_from": "the Materials Project"}, {"formula": "KBr", "space_group": "Fm-3m", "share_of_atoms": 0.25, "formation_energy_eV_per_atom": -1.979, "structure_is_from": "the Materials Project"}], "energy_above_that_mixture_meV_per_atom": 36}, "notes_on_the_results": {"notes": ["Through its 6 Br, Tl1 shares edges with 6 Tl and 2 In, and corners with 6 In. Through its 6 Br, Tl2 shares edges with 6 Tl and 4 In. Through its 6 Br, In shares edges with 6 Tl and 2 In, and corners with 6 Tl. That count leaves out K.", "No moments survive from a start with parallel spins.", "The band gap is direct, at the zone-boundary point k = (0.5, 0.5, −0.5). Here k is in the reciprocal axes of the conventional cell."], "on_the_method": {"known_error": "On compounds with a large volume per atom in our tests, it missed measured formation enthalpies by 0.06 eV per atom and volumes by 1.7% on average. Its competing phases and elements may have used any of our builds. Put on one zero, their energies agreed within 0.13 meV per atom in nine of ten, but about one magnetic run in fifty ended in another state."}}, "run_times": {"relaxation_and_ground_state": ["The learned potential PET-MAD, first guess at the structure, which DFT may not use (8 atoms): 16 s on 4 vCPUs (AMD EPYC).", "Our DFT code, r²SCAN+rVV10 single point, 2 runs (8 atoms): 13 s (24 k-points) and 20 s (32 k-points, spin-polarised) on 4 vCPUs (Intel Xeon).", "Our DFT code, r²SCAN+rVV10 relaxation (8 atoms, 32 k-points, 6 steps): 32 s on 4 vCPUs (Intel Xeon).", "Our DFT code, r²SCAN+rVV10 relaxation (8 atoms, 128 k-points, 4 steps): 12 s on 16 vCPUs (Intel Xeon).", "Our DFT code, r²SCAN+rVV10 single point with band energies (8 atoms, 32 k-points, bands at 96 k-points): 10 s on 16 vCPUs (Intel Xeon).", "Our DFT code, r²SCAN+rVV10 single point with band energies (8 atoms, 32 k-points, bands at 23 k-points): 24 s on 4 vCPUs (Intel Xeon).", "Our DFT code, r²SCAN+rVV10+SOC single point with band energies, 2 runs (8 atoms, 24 k-points): 10 s (bands at 12 k-points) and 15 s (with a search for the band edges over many further k-points) on 16 vCPUs (Intel Xeon).", "Together these used 20 vCPU-minutes."]}}